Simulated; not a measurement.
{"formula": "LiCeO2", "space_group": "P2_1/c", "property": "infrared spectrum", "method": {"name": "r²SCAN+U (U = 1 eV on Ce), from the harmonic vibrations at Γ and the Born charges, with those charges from Berry phases, and with the electronic permittivity in HSE06", "program": "dft", "known_error": "In our tests of r²SCAN on 200 measured infrared and Raman lines of 41 crystals, half of the frequencies were within 1.6% and nine in ten within 7%, soft ones worst, but no intensity was compared with a measurement; none of those tests was on a magnet."}, "notes": ["In our tests HSE06's electronic permittivity was 5% below the measured one in MnO, and 7 to 25% below PBEsol+U's in four oxides.", "By symmetry, the optical modes are 12Ag + 12Bg, seen in Raman spectra alone; and 11Au + 10Bu, seen in infrared spectra alone.", "Only a few kinds of bond are examined in naming a mode's motion, so it may also stretch others.", "The lines are at their harmonic, transverse frequencies. Stability away from Γ wasn't calculated. Intensities are areas, averaged over directions and for a mole of the formula as it's written. A relative one has the largest as 100, and is null where symmetry forbids the line. Brackets give the direction of the field that is absorbed. Only the main shares of the kinetic energy are given.", "The remaining notes are on the crystal's structure and ground state.", "In our tests on UO₂, CeO₂ and CeF₃, the gap in r²SCAN+U was about 1 to 3 eV too narrow (against the measured gaps in Chen and Kaltsoyannis, J. Phys. Chem. C 126, 11426, 2022; Lukens et al., Chemical Science, 2023; and Itoh et al., Journal of Luminescence, 2009).", "r²SCAN+U can choose the wrong magnetic order, or give one to a crystal that really has none."], "caution": "Some of these results are doubtful; see the notes after them.", "values": {"infrared_active_lines": 21, "strongest_line_cm-1": 240, "its_intensity_km_per_mol": 849, "total_intensity_km_per_mol": 3256, "highest_polar_longitudinal_frequency_cm-1": 665, "lines": [{"frequency_cm-1": 101, "symmetry": "Au (∥ b)", "relative_intensity": 0, "raman_active": false, "kinetic_energy": "Ce 97%"}, {"frequency_cm-1": 109, "symmetry": "Ag", "relative_intensity": null, "raman_active": true, "kinetic_energy": "Ce 91%"}, {"frequency_cm-1": 115, "symmetry": "Bg", "relative_intensity": null, "raman_active": true, "kinetic_energy": "Ce 90%"}, {"frequency_cm-1": 115, "symmetry": "Ag", "relative_intensity": null, "raman_active": true, "kinetic_energy": "Ce 95%"}, {"frequency_cm-1": 122, "symmetry": "Bg", "relative_intensity": null, "raman_active": true, "kinetic_energy": "Ce 98%"}, {"frequency_cm-1": 139, "symmetry": "Au (∥ b)", "relative_intensity": 0, "raman_active": false, "kinetic_energy": "Ce 94%"}, {"frequency_cm-1": 151, "symmetry": "Ag", "relative_intensity": null, "raman_active": true, "kinetic_energy": "Ce 86%"}, {"frequency_cm-1": 154, "symmetry": "Bg", "relative_intensity": null, "raman_active": true, "kinetic_energy": "Ce 72%, Li 22%"}, {"frequency_cm-1": 174, "symmetry": "Bu (⊥ b)", "relative_intensity": 6, "raman_active": false, "kinetic_energy": "Ce 82%, Li 16%"}, {"frequency_cm-1": 195, "symmetry": "Bu (⊥ b)", "relative_intensity": 20, "raman_active": false, "kinetic_energy": "O 47%, Li 38%"}, {"frequency_cm-1": 200, "symmetry": "Ag", "relative_intensity": null, "raman_active": true, "kinetic_energy": "O 58%, Li 36%"}, {"frequency_cm-1": 226, "symmetry": "Au (∥ b)", "relative_intensity": 2, "raman_active": false, "kinetic_energy": "Li 59%, O 35%", "motion": "stretches Li–O"}, {"frequency_cm-1": 228, "symmetry": "Ag", "relative_intensity": null, "raman_active": true, "kinetic_energy": "O 93%"}, {"frequency_cm-1": 228, "symmetry": "Bu (⊥ b)", "relative_intensity": 56, "raman_active": false, "kinetic_energy": "O 89%"}, {"frequency_cm-1": 230, "symmetry": "Au (∥ b)", "relative_intensity": 87, "raman_active": false, "kinetic_energy": "O 76%, Ce 18%"}, {"frequency_cm-1": 240, "symmetry": "Bu (⊥ b)", "relative_intensity": 100, "raman_active": false, "kinetic_energy": "O 82%"}, {"frequency_cm-1": 242, "symmetry": "Bu (⊥ b)", "relative_intensity": 19, "raman_active": false, "kinetic_energy": "O 88%"}, {"frequency_cm-1": 250, "symmetry": "Bg", "relative_intensity": null, "raman_active": true, "kinetic_energy": "O 36%, Li 33%, Ce 30%"}, {"frequency_cm-1": 258, "symmetry": "Bu (⊥ b)", "relative_intensity": 14, "raman_active": false, "kinetic_energy": "O 52%, Li 37%"}, {"frequency_cm-1": 263, "symmetry": "Ag", "relative_intensity": null, "raman_active": true, "kinetic_energy": "O 88%"}, {"frequency_cm-1": 276, "symmetry": "Au (∥ b)", "relative_intensity": 0, "raman_active": false, "kinetic_energy": "O 95%"}, {"frequency_cm-1": 285, "symmetry": "Ag", "relative_intensity": null, "raman_active": true, "kinetic_energy": "O 56%, Li 40%"}, {"frequency_cm-1": 285, "symmetry": "Bg", "relative_intensity": null, "raman_active": true, "kinetic_energy": "O 93%"}, {"frequency_cm-1": 315, "symmetry": "Bg", "relative_intensity": null, "raman_active": true, "kinetic_energy": "O 86%"}, {"frequency_cm-1": 316, "symmetry": "Au (∥ b)", "relative_intensity": 4, "raman_active": false, "kinetic_energy": "O 99%"}, {"frequency_cm-1": 333, "symmetry": "Ag", "relative_intensity": null, "raman_active": true, "kinetic_energy": "O 95%"}, {"frequency_cm-1": 335, "symmetry": "Au (∥ b)", "relative_intensity": 1, "raman_active": false, "kinetic_energy": "O 84%, Li 15%"}, {"frequency_cm-1": 340, "symmetry": "Ag", "relative_intensity": null, "raman_active": true, "kinetic_energy": "O 84%, Li 16%"}, {"frequency_cm-1": 343, "symmetry": "Bg", "relative_intensity": null, "raman_active": true, "kinetic_energy": "O 90%"}, {"frequency_cm-1": 359, "symmetry": "Au (∥ b)", "relative_intensity": 0, "raman_active": false, "kinetic_energy": "O 77%, Li 23%"}, {"frequency_cm-1": 390, "symmetry": "Ag", "relative_intensity": null, "raman_active": true, "kinetic_energy": "O 91%"}, {"frequency_cm-1": 408, "symmetry": "Bu (⊥ b)", "relative_intensity": 14, "raman_active": false, "kinetic_energy": "O 85%, Li 15%"}, {"frequency_cm-1": 414, "symmetry": "Bg", "relative_intensity": null, "raman_active": true, "kinetic_energy": "O 92%", "motion": "stretches Li–O"}, {"frequency_cm-1": 430, "symmetry": "Bg", "relative_intensity": null, "raman_active": true, "kinetic_energy": "O 57%, Li 41%"}, {"frequency_cm-1": 437, "symmetry": "Bu (⊥ b)", "relative_intensity": 10, "raman_active": false, "kinetic_energy": "Li 64%, O 35%", "motion": "stretches Li–O"}, {"frequency_cm-1": 453, "symmetry": "Au (∥ b)", "relative_intensity": 5, "raman_active": false, "kinetic_energy": "Li 90%", "motion": "stretches Li–O"}, {"frequency_cm-1": 458, "symmetry": "Bg", "relative_intensity": null, "raman_active": true, "kinetic_energy": "Li 59%, O 40%", "motion": "stretches Li–O"}, {"frequency_cm-1": 473, "symmetry": "Ag", "relative_intensity": null, "raman_active": true, "kinetic_energy": "Li 85%", "motion": "stretches Li–O"}, {"frequency_cm-1": 496, "symmetry": "Au (∥ b)", "relative_intensity": 0, "raman_active": false, "kinetic_energy": "O 97%"}, {"frequency_cm-1": 505, "symmetry": "Bu (⊥ b)", "relative_intensity": 13, "raman_active": false, "kinetic_energy": "O 71%, Li 29%"}, {"frequency_cm-1": 510, "symmetry": "Bg", "relative_intensity": null, "raman_active": true, "kinetic_energy": "O 74%, Li 26%", "motion": "stretches Li–O"}, {"frequency_cm-1": 554, "symmetry": "Au (∥ b)", "relative_intensity": 29, "raman_active": false, "kinetic_energy": "Li 87%", "motion": "stretches Li–O"}, {"frequency_cm-1": 560, "symmetry": "Ag", "relative_intensity": null, "raman_active": true, "kinetic_energy": "Li 87%", "motion": "stretches Li–O"}, {"frequency_cm-1": 564, "symmetry": "Bu (⊥ b)", "relative_intensity": 3, "raman_active": false, "kinetic_energy": "Li 83%", "motion": "stretches Li–O"}, {"frequency_cm-1": 570, "symmetry": "Bg", "relative_intensity": null, "raman_active": true, "kinetic_energy": "Li 74%, O 24%", "motion": "stretches Li–O"}]}, "structure": {"cell": {"a": 5.815, "b": 6.126, "c": 5.837, "beta": 102.11}, "sites": [["Li", "4e", 0.1671, 0.1404, 0.1897], ["Ce", "4e", 0.2969, 0.5714, 0.1942], ["O", "4e", 0.0725, 0.6316, 0.7996], ["O", "4e", 0.4095, 0.2409, 0.9853]], "relaxed_in": "r²SCAN+U (U = 1 eV on Ce)", "starting_structure": "a calculated one from the Materials Project"}, "ground_state": {"method": "r²SCAN+U", "program": "dft", "energy_above_hull_meV_per_atom": 12, "magnetic_order": "ferromagnetic", "kind_of_order_is_decided_in_this_method": false}, "notes_on_the_results": {"notes": ["The second strongest line, at 230 cm⁻¹, is 87% as strong as the strongest, so a small error could make them change places.", "The Born charges, as means over directions and each element's atoms, are 1.03 for Li, 4.04 for Ce and −2.54 for O. A line's dipole needn't follow from the mean Born charges, since their principal values run from −3.41 to −1.58 for O.", "The remaining notes are on the crystal's structure and ground state.", "The magnetic order is undecided, since the lowest states are too close to rank with confidence.", "The gap depends on the order: in r²SCAN+U and on the same k-points, another state, with opposed spins and no net moment, has a gap that is 0.12 eV wider."]}, "run_times": {"this_property": ["r²SCAN+U finite-difference Γ-point phonons with their ground state (16 atoms, 120 k-points, spin-polarised): 36 min on 16 vCPUs (AMD EPYC).", "r²SCAN+U single point with Berry-phase polarisation, 25 runs (16 atoms, 294 k-points, spin-polarised): 2.0 to 4.5 min each on 16 vCPUs (AMD EPYC), summing to 93 min.", "HSE06 single point (16 atoms, 36 k-points, spin-polarised): 12 min on 16 vCPUs (AMD EPYC).", "HSE06 DFPT permittivity and Born charges with their ground state (16 atoms, 36 k-points, spin-polarised): 37 min on 32 vCPUs (AMD EPYC).", "Together these used 57 vCPU-hours."]}}